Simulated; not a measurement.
{"formula": "Sn3GeTe4", "space_group": "R3m", "property": "Mössbauer parameters", "of": {"nucleus": "119Sn"}, "method": {"name": "r²SCAN+rVV10", "program": "dft", "known_error": "In our tests its isomer shifts missed 27 measured ones by 0.12 mm/s on average, and its splittings were typically a quarter off, and too large for tin(II)."}, "notes": ["The parameters are for atoms at rest. Velocities are for the γ ray of 23.87 keV. The splitting has the sign of eQVzz, for the excited level's tabulated quadrupole moment Q of −132 mb (Stone, IAEA, INDC(NDS)-0833, 2021).", "The isomer shift is against CaSnO₃ or SnO₂, from the density at the nucleus by a straight line that is fitted to the measured shifts of 27 sites. How well it ranks similar crystals hasn't been tested.", "Spin–orbit coupling is left out, which can move the gradients at and beside Sn and Te. In our tests it moved some heavy elements' by next to nothing, and Bi's in Bi₂Se₃ by over half.", "The remaining notes are on the crystal's structure and ground state.", "The ground state's two gaps alone don't show whether spin–orbit coupling has inverted the bands.", "With spin–orbit coupling a gap in r²SCAN+rVV10 is usually too narrow, unless the bands are inverted, so it needn't be nearer the real one than the gap without."], "caution": "The crystal's structure or ground state is in some doubt; see the notes after the results.", "structure": {"cell": {"a": 8.819, "c": 11.111}, "sites": [["Sn", "9b", 0.1669, 0.8331, 0], ["Ge", "3a", 0, 0, 0.6442], ["Te", "3a", 0, 0, 0.1822], ["Te", "9b", 0.1613, 0.8387, 0.518]], "relaxed_in": "r²SCAN+rVV10", "starting_structure": "an ordered model of a disordered alloy, made by putting other elements into a structure from the Materials Project or the Crystallography Open Database and relaxing it with the learned potential PET-OMat"}, "values": {"sites": {"Sn": {"isomer_shift_mm_per_s": 3.46, "quadrupole_splitting_mm_per_s": 0.08, "Vzz_1e21_V_per_m2": -0.96, "asymmetry": 0.42, "Vzz_axis": "at 38° to its shortest bond (to Te)"}}}, "ground_state": {"method": "r²SCAN+rVV10", "program": "dft", "energy_above_hull_meV_per_atom": 19, "magnetic_order": "none"}, "notes_on_the_results": {"notes": ["By Löwdin's projections, Sn's valence shell holds 1.87 s and 1.99 p electrons, of which the p orbital along the axis of Vzz holds 0.67 electrons, and the two across it 0.66 each on average. These counts move charge from anions to cations, so they compare only between sites with like neighbours, and to about 0.03 electron. In our tests an imbalance of under 0.2 electron followed the gradient poorly. In a few test crystals an s electron was worth about +3.6 mm/s of shift, and a p electron −0.4.", "The remaining notes are on the crystal's structure and ground state.", "In r²SCAN+rVV10, a gap as narrow as this crystal's is often half the real one, or less."]}, "run_times": {"this_property": ["r²SCAN+rVV10 single point with electric field gradients (8 atoms, 175 k-points): 14 s on 4 vCPUs (AMD EPYC).", "r²SCAN+rVV10 single point (8 atoms, 175 k-points): 21 s on 4 vCPUs (AMD EPYC).", "Together these used 2.3 vCPU-minutes."]}}